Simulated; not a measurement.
{"formula": "Tl2HoInI6", "space_group": "R3", "property": "effective masses", "method": {"name": "r²SCAN+rVV10 without spin–orbit coupling or phonons, as the bare bands' conductivity masses, averaged over each edge's carriers at 300 K", "program": "Our DFT code and BoltzTraP2 26.3.1", "known_error": "We have no test with 4f electrons in the core, and in our tests against HSE06 with spin–orbit coupling, r²SCAN's mean masses were 8% off for the electrons of 12 semiconductors and 13% off for the holes of nine, which were mostly too light."}, "notes": ["A carrier's mass is the harmonic mean over directions.", "The distance to the next band is the least at one k-point, among the states within 0.1 eV of the edge.", "Spin–orbit coupling on its heavy atoms can change the masses markedly.", "Real 4f levels, which are left out, can lie within the gap, and then take the place of a band edge.", "Coordinates of k are in the reciprocal axes of the conventional cell.", "The remaining notes are on the crystal's structure and ground state.", "Ho is calculated as trivalent, with its 4f electrons held in the core, so their moment and levels are left out. Its PAW file is pslibrary's, regenerated with an added f projector that was set by agreement with VASP.", "The gap in r²SCAN+rVV10 is usually too narrow, but the 4f levels that are left out, above all Pr's and Tb's, can really lie inside a wide gap, and make the real one narrower still.", "With spin–orbit coupling a gap in r²SCAN+rVV10 is usually too narrow, so it needn't be nearer the real one than the gap without.", "The ground state's values with spin–orbit coupling are our DFT code's without it, plus the changes that VASP finds in r²SCAN, since our DFT code can't add it with our PAW files that hold 4f electrons in the core."], "caution": "The crystal's structure or ground state is in some doubt; see the notes after the results.", "values": {"electron_mass_mₑ": 1.6, "electron_masses_by_direction_mₑ": {"in the ab plane": 2.1, "along c": 1.1}, "electron_density_of_states_mass_mₑ": 3.7, "effective_density_of_conduction_states_at_300_K_per_cm3": 1.8e+20, "conduction_bottom_at": "zone-boundary point k = (0.5, 0, 0.5)", "distance_to_the_next_conduction_band_eV": 0.1, "hole_mass_mₑ": 0.88, "hole_masses_by_direction_mₑ": {"in the ab plane": 0.66, "along c": 2.4}, "hole_density_of_states_mass_mₑ": 0.9, "effective_density_of_valence_states_at_300_K_per_cm3": 2.2e+19, "valence_top_at": "zone-boundary point k = (0, 0, 1.5)", "distance_to_the_next_valence_band_eV": 0.71}, "structure": {"cell": {"a": 8.577, "c": 20.753}, "sites": [["Tl", "3a", 0, 0, 0], ["Tl", "3a", 0, 0, 0.4787], ["Ho", "3a", 0, 0, 0.6907], ["In", "3a", 0, 0, 0.2011], ["I", "9b", 0.0221, 0.4029, 0.4376], ["I", "9b", 0.0602, 0.6818, 0.2697]], "relaxed_in": "r²SCAN+rVV10", "starting_structure": "a calculated one from the Alexandria database"}, "ground_state": {"method": "r²SCAN+rVV10", "program": "our DFT code", "energy_above_hull_meV_per_atom": 49, "magnetic_order_without_4f_moments": "none"}, "notes_on_the_results": {"notes": ["The remaining notes are on the crystal's structure and ground state.", "The ground state's band edges weren't searched for again with spin–orbit coupling, so its gap with that may be too wide."]}, "run_times": {"this_property": ["Our DFT code, r²SCAN+rVV10 single point with band energies (10 atoms, 3×3×3 k-mesh, bands at 23 k-points): 51 s on 4 vCPUs (Intel Xeon).", "Our DFT code, r²SCAN+rVV10 single point with band energies, 4 runs (10 atoms, 3×3×3 k-mesh): from 16 s (bands at 259 k-points) to 61 s (bands at 320 k-points) on 16 vCPUs, summing to 2.3 min.", "BoltzTraP2, band interpolation and Boltzmann transport (10 atoms, 5 bands, 431 irreducible k-points): 3 s on 4 vCPUs (AMD EPYC).", "Together these used 41 vCPU-minutes."]}}